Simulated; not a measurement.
{"material": "SrZrO₃/NaTaO₃ on KTaO₃(001)", "family": "junctions of perovskite oxides", "design": {"substrate": "KTaO3", "face": "001", "first": "SrZrO3", "second": "NaTaO3"}, "junction": "SrZrO₃/NaTaO₃ on KTaO₃(001)", "structure": "perovskite", "substrate": "KTaO₃", "face": "(001)", "method": {"program": "dft", "version": "0.2.0 for most permittivities and relaxations of superlattices", "settings": "PAW at 520 eV. Each layer is relaxed in r²SCAN as a strained bulk crystal. Its band edges are those of a dielectric-dependent hybrid, which is PBE0 with its share of exact exchange set once to the inverse of the layer's electronic permittivity in r²SCAN. r²SCAN adds the shifts from a finer k-mesh and from spin–orbit coupling. The potentials at the atoms of an r²SCAN superlattice line up the two layers, whose middles are held while the interfaces relax, and the barriers are the mean of its two interfaces'."}, "check_against_measurements": {"summary": "The barrier for holes was compared with five measured junctions (Schafranek et al., 2011; Treske et al., 2015; Baniecki et al., 2017; Kim et al., 2019; Hoffmann et al., 2026), which are too few for a verdict. Two of the five are photoemission values that their authors think 0.3 and 0.4 eV too small, and two more junctions were left out since laboratories disagree. Its mean error was 0.58 eV in a value, more than the measured values' mean size of 0.34 eV, and 0.43 eV in a change between two junctions, which beats predicting no change (0.73 eV) only through one of the five. Two barriers calculated as 1.1 eV were measured as 0.16 and 0.30 eV, and one calculated as −0.54 eV as 0.15 eV. HSE06, which hadn't been chosen beforehand, did better on the same five, with 0.37 eV in a value and 0.16 eV in a change. The barrier for electrons did worse than predicting no change, with a mean error of 1.2 eV on six junctions, whose values were derived from valence offsets and gaps, or from tunnelling fits that their authors call underestimates (Kim et al., 2017 and 2019; Cho et al., 2021). Alloys and the gaps are unchecked.", "properties": {"barrier for holes": {"bar": "missed, with too few cases, an error in a change of 0.43 eV, against a bar of 0.35 and 0.73 for predicting no change, and an error in a value of 0.58 eV, against a bar of 0.17", "least_change_taken_as_resolved": "0.75 eV"}}, "failed": {"barrier for electrons": "an error in a change of 0.83 eV, against a bar of 0.13 and 0.27 for predicting no change"}}, "warnings": "An alloy is one small ordered cell, the interfaces are undoped, and the atoms don't vibrate. Whether a layer could be grown, or would relax its strain, separate or take another structure, is untested. Each bulk layer keeps a centre of inversion, so a ferroelectric is calculated unpolarised. The superlattice's free planes can polarise. In five junctions with a titanate, barring their moves in the plane changed the r²SCAN line-up by up to 0.05 eV. Relaxed in the DFT code's r²SCAN, eleven alloys' lattice constants lay from 0.1% below to 0.8% above the interpolated ones, so an alloy's strains can be out by that much. Two B cations in equal amounts are in rock-salt order, whose gap may be far from a random alloy's. The layers share an AO plane at one interface and a BO₂ plane at the other, and the barriers are the mean of the two. Those planes leave no charge even where the cations' valences differ, so any electron gas is left out.", "definitions": "The barrier for electrons is the second layer's conduction edge less the first's, and that for holes is the first's valence edge less the second's. Of the four methods, the last is the result, and the only one that the check against measurements speaks of. The substrate only sets the lattice in the plane. Strain is positive under tension, against a lattice that in an alloy is interpolated linearly between calculated ones.", "barriers_from_the_first_layer_into_the_second_eV": {"r²SCAN": {"electrons": -1.362, "holes": -0.111}, "HSE06": {"electrons": -1.363, "holes": -0.205}, "dielectric-dependent hybrid": {"electrons": -1.431, "holes": -0.335}, "that hybrid with spin–orbit coupling": {"electrons": -1.528, "holes": -0.305}}, "calculated_alignment": "straddling (type I)", "layers": [{"material": "SrZrO₃", "is_an_ordered_model_of_an_alloy": false, "strains_along_the_cell_vectors_in_the_plane_percent": [-2.91, -2.91], "principal_strains_in_the_plane_percent": [-2.91, -2.91], "strain_along_the_growth_percent": 2.93, "mean_bonds_A": {"Zr–O": 2.08}, "mean_B_O_B_angles_degrees": {"in the plane": 150.8, "across the plane": 175.5}, "electronic_permittivity_r2scan": 4.27, "share_of_exact_exchange": 0.234, "orbitals_of_the_edges_r2scan": {"valence": {"O 2p": 0.988, "Zr 4p": 0.011}, "conduction": {"O 2p": 0.037, "Zr 4d": 0.96}}, "gap_eV": {"r²SCAN": 4.294, "HSE06": 5.346, "dielectric-dependent hybrid": 5.942, "that hybrid with spin–orbit coupling": 5.897}, "structure_before_relaxing_A": {"symbols": ["O", "O", "O", "O", "O", "O", "O", "O", "O", "O", "O", "O", "Zr", "Zr", "Zr", "Zr", "Sr", "Sr", "Sr", "Sr"], "cell": [[5.643, 0.0, 0.0], [0.0, 5.643, 0.0], [0.0, 0.0, 8.366834]], "positions": [[1.269675, 1.551825, -0.209156], [4.091175, 1.269675, 0.209156], [1.551825, 4.373325, -0.209156], [4.373325, 4.091175, 0.209156], [0.28217, 0.0, 2.091708], [2.53933, 2.8215, 2.091708], [1.551825, 1.269675, 4.392573], [4.373325, 1.551825, 3.974261], [1.269675, 4.091175, 4.392573], [4.091175, 4.373325, 3.974261], [-0.28217, 0.0, 6.275125], [3.10367, 2.8215, 6.275125], [0.0, 0.0, 0.0], [2.8215, 2.8215, 0.0], [0.0, 0.0, 4.183417], [2.8215, 2.8215, 4.183417], [2.8215, 0.0, 2.091708], [0.0, 2.8215, 2.091708], [2.8215, 0.0, 6.275125], [0.0, 2.8215, 6.275125]]}, "structure_after_relaxing_A": {"symbols": ["O", "O", "O", "O", "O", "O", "O", "O", "O", "O", "O", "O", "Zr", "Zr", "Zr", "Zr", "Sr", "Sr", "Sr", "Sr"], "cell": [[5.643, 0.0, 0.0], [0.0, 5.643, 0.0], [0.0, -0.013541, 8.460577]], "positions": [[1.044748, 1.763244, 8.408936], [3.866248, 1.044715, 0.051641], [1.776752, 4.584744, 8.408936], [4.598252, 3.866215, 0.051641], [0.083104, -0.003385, 2.115144], [2.738396, 2.818115, 2.115144], [1.776752, 1.037945, 4.28193], [4.598252, 1.770014, 4.178648], [1.044748, 3.859445, 4.28193], [3.866248, 4.591514, 4.178648], [5.559896, -0.010156, 6.345433], [2.904604, 2.811344, 6.345433], [-0.0, -0.0, -0.0], [2.8215, 2.8215, 0.0], [0.0, -0.00677, 4.230289], [2.8215, 2.81473, 4.230289], [2.802171, -0.003385, 2.115144], [0.019329, 2.818115, 2.115144], [2.840829, -0.010156, 6.345433], [-0.019329, 2.811344, 6.345433]]}}, {"material": "NaTaO₃", "is_an_ordered_model_of_an_alloy": false, "strains_along_the_cell_vectors_in_the_plane_percent": [2.79, 2.79], "principal_strains_in_the_plane_percent": [2.79, 2.79], "strain_along_the_growth_percent": -0.48, "mean_bonds_A": {"Ta–O": 1.997}, "mean_B_O_B_angles_degrees": {"in the plane": 165.2, "across the plane": 158.0}, "electronic_permittivity_r2scan": 4.77, "share_of_exact_exchange": 0.21, "orbitals_of_the_edges_r2scan": {"valence": {"O 2p": 0.999}, "conduction": {"O 2p": 0.023, "Ta 5d": 0.973}}, "gap_eV": {"r²SCAN": 2.822, "HSE06": 3.778, "dielectric-dependent hybrid": 4.176, "that hybrid with spin–orbit coupling": 4.064}, "structure_before_relaxing_A": {"symbols": ["O", "O", "O", "O", "O", "O", "O", "O", "O", "O", "O", "O", "Ta", "Ta", "Ta", "Ta", "Na", "Na", "Na", "Na"], "cell": [[5.643, 0.0, 0.0], [0.0, 5.643, 0.0], [0.0, 0.0, 7.637986]], "positions": [[1.269675, 1.551825, -0.190926], [4.091175, 1.269675, 0.190926], [1.551825, 4.373325, -0.190926], [4.373325, 4.091175, 0.190926], [0.282185, 0.0, 1.909496], [2.539315, 2.8215, 1.909496], [1.269675, 1.551825, 4.009919], [4.091175, 1.269675, 3.628067], [1.551825, 4.373325, 4.009919], [4.373325, 4.091175, 3.628067], [-0.282185, 0.0, 5.728489], [3.103685, 2.8215, 5.728489], [0.0, 0.0, 0.0], [2.8215, 2.8215, 0.0], [0.0, 0.0, 3.818993], [2.8215, 2.8215, 3.818993], [2.8215, 0.0, 1.909496], [0.0, 2.8215, 1.909496], [2.8215, 0.0, 5.728489], [0.0, 2.8215, 5.728489]]}, "structure_after_relaxing_A": {"symbols": ["O", "O", "O", "O", "O", "O", "O", "O", "O", "O", "O", "O", "Ta", "Ta", "Ta", "Ta", "Na", "Na", "Na", "Na"], "cell": [[5.643, 0.0, 0.0], [0.0, 5.643, 0.0], [0.0, 0.0, 7.727827]], "positions": [[1.411101, 1.410439, 7.46953], [4.232601, 1.411061, 0.258297], [1.410399, 4.231939, 7.46953], [4.231899, 4.232561, 0.258297], [0.375909, 0.000317, 1.931957], [2.445591, 2.821817, 1.931957], [1.411101, 1.410439, 4.122211], [4.232601, 1.411061, 3.605616], [1.410399, 4.231939, 4.122211], [4.231899, 4.232561, 3.605616], [5.267091, -0.000317, 5.795871], [3.197409, 2.821183, 5.795871], [0.0, 0.0, -0.0], [2.8215, 2.8215, -0.0], [-0.0, 0.0, 3.863914], [2.8215, 2.8215, 3.863914], [2.860302, 0.000919, 1.931957], [-0.038802, 2.822419, 1.931957], [2.782698, -0.000919, 5.795871], [0.038802, 2.820581, 5.795871]]}}], "superlattice": {"thicknesses_A": {"NaTaO₃": 21.3, "SrZrO₃": 27.5}, "atoms_held": [1, 3, 6, 8, 11, 14, 17, 20, 23, 26, 29, 31, 34, 36, 39, 42, 45, 48, 51, 53, 56, 59, 63, 66, 70, 73, 76, 79, 82, 85, 89, 92, 95, 98, 102, 105, 108, 111, 115, 118], "structure_before_relaxing_A": {"symbols": ["O", "O", "O", "O", "O", "O", "O", "O", "O", "O", "O", "O", "O", "O", "O", "O", "O", "O", "O", "O", "O", "O", "O", "O", "O", "O", "O", "O", "O", "O", "O", "O", "O", "Ta", "Ta", "Ta", "Ta", "Ta", "Ta", "Ta", "Ta", "Ta", "Ta", "Ta", "Na", "Na", "Na", "Na", "Na", "Na", "Na", "Na", "Na", "Na", "Na", "O", "O", "O", "O", "O", "O", "O", "O", "O", "O", "O", "O", "O", "O", "O", "O", "O", "O", "O", "O", "O", "O", "O", "O", "O", "O", "O", "O", "O", "O", "O", "O", "O", "O", "O", "O", "O", "O", "O", "Zr", "Zr", "Zr", "Zr", "Zr", "Zr", "Zr", "Zr", "Zr", "Zr", "Zr", "Zr", "Zr", "Sr", "Sr", "Sr", "Sr", "Sr", "Sr", "Sr", "Sr", "Sr", "Sr", "Sr", "Sr", "Sr"], "cell": [[5.643, 0.0, 0.0], [0.0, 5.643, 0.0], [0.0, -0.044008, 48.7484]], "positions": [[1.411101, 1.366431, 48.490102], [1.411101, 1.410439, 7.46953], [1.411101, 1.410439, 15.197357], [4.232601, 1.411061, 7.986124], [4.232601, 1.411061, 15.713951], [1.410399, 4.187931, 48.490102], [1.410399, 4.231939, 7.46953], [1.410399, 4.231939, 15.197357], [4.231899, 4.232561, 7.986124], [4.231899, 4.232561, 15.713951], [0.375909, 0.000317, 1.931957], [0.375909, 0.000317, 9.659784], [0.375909, 0.000317, 17.387611], [2.445591, 2.821817, 1.931957], [2.445591, 2.821817, 9.659784], [2.445591, 2.821817, 17.387611], [1.411101, 1.410439, 4.122211], [1.411101, 1.410439, 11.850038], [1.411101, 1.410439, 19.577865], [4.232601, 1.411061, 3.605616], [4.232601, 1.411061, 11.333443], [4.232601, 1.411061, 19.06127], [1.410399, 4.231939, 4.122211], [1.410399, 4.231939, 11.850038], [1.410399, 4.231939, 19.577865], [4.231899, 4.232561, 3.605616], [4.231899, 4.232561, 11.333443], [4.231899, 4.232561, 19.06127], [5.267091, -0.000317, 5.795871], [5.267091, -0.000317, 13.523698], [3.197409, 2.821183, 5.795871], [3.197409, 2.821183, 13.523698], [3.197409, 2.821183, 21.251525], [-0.0, -0.0, -0.0], [-0.0, -0.0, 7.727827], [-0.0, -0.0, 15.455654], [2.8215, 2.8215, 7.727827], [2.8215, 2.8215, 15.455654], [-0.0, -0.0, 3.863914], [-0.0, -0.0, 11.591741], [-0.0, -0.0, 19.319568], [2.8215, 2.8215, 3.863914], [2.8215, 2.8215, 11.591741], [2.8215, 2.8215, 19.319568], [2.860302, 0.000919, 1.931957], [2.860302, 0.000919, 9.659784], [2.860302, 0.000919, 17.387611], [5.604198, 2.822419, 1.931957], [5.604198, 2.822419, 9.659784], [5.604198, 2.822419, 17.387611], [2.782698, -0.000919, 5.795871], [2.782698, -0.000919, 13.523698], [0.038802, 2.820581, 5.795871], [0.038802, 2.820581, 13.523698], [0.038802, 2.820581, 21.251525], [1.044748, 1.7734, 23.315027], [1.044748, 1.759859, 31.775604], [1.044748, 1.746318, 40.236181], [3.866248, 1.04133, 23.418309], [3.866248, 1.027789, 31.878886], [3.866248, 1.014248, 40.339463], [3.866248, 1.044715, 0.051641], [1.776752, 4.5949, 23.315027], [1.776752, 4.581359, 31.775604], [1.776752, 4.567818, 40.236181], [4.598252, 3.86283, 23.418309], [4.598252, 3.849289, 31.878886], [4.598252, 3.835748, 40.339463], [4.598252, 3.866215, 0.051641], [0.083104, -0.00677, 25.481812], [0.083104, -0.020311, 33.942389], [0.083104, -0.033852, 42.402966], [2.738396, 2.81473, 25.481812], [2.738396, 2.801189, 33.942389], [2.738396, 2.787648, 42.402966], [1.776752, 1.03456, 27.648598], [1.776752, 1.021019, 36.109175], [1.776752, 1.007478, 44.569752], [4.598252, 1.766629, 27.545316], [4.598252, 1.753088, 36.005893], [4.598252, 1.739547, 44.46647], [1.044748, 3.85606, 27.648598], [1.044748, 3.842519, 36.109175], [1.044748, 3.828978, 44.569752], [3.866248, 4.588129, 27.545316], [3.866248, 4.574588, 36.005893], [3.866248, 4.561047, 44.46647], [5.559896, -0.0, 21.251524], [5.559896, -0.013541, 29.712101], [5.559896, -0.027082, 38.172678], [5.559896, -0.040623, 46.633255], [2.904604, 2.807959, 29.712101], [2.904604, 2.794418, 38.172678], [2.904604, 2.780877, 46.633255], [-0.0, -0.003385, 23.366668], [-0.0, -0.016926, 31.827245], [-0.0, -0.030467, 40.287822], [2.8215, 2.818115, 23.366668], [2.8215, 2.804574, 31.827245], [2.8215, 2.791033, 40.287822], [2.8215, 2.8215, -0.0], [-0.0, -0.010155, 27.596957], [-0.0, -0.023696, 36.057534], [-0.0, -0.037237, 44.518111], [2.8215, 2.811345, 27.596957], [2.8215, 2.797804, 36.057534], [2.8215, 2.784263, 44.518111], [2.802171, -0.00677, 25.481812], [2.802171, -0.020311, 33.942389], [2.802171, -0.033852, 42.402966], [0.019329, 2.81473, 25.481812], [0.019329, 2.801189, 33.942389], [0.019329, 2.787648, 42.402966], [2.840829, -0.0, 21.251524], [2.840829, -0.013541, 29.712101], [2.840829, -0.027082, 38.172678], [2.840829, -0.040623, 46.633255], [5.623671, 2.807959, 29.712101], [5.623671, 2.794418, 38.172678], [5.623671, 2.780877, 46.633255]]}, "structure_after_relaxing_A": {"symbols": ["O", "O", "O", "O", "O", "O", "O", "O", "O", "O", "O", "O", "O", "O", "O", "O", "O", "O", "O", "O", "O", "O", "O", "O", "O", "O", "O", "O", "O", "O", "O", "O", "O", "Ta", "Ta", "Ta", "Ta", "Ta", "Ta", "Ta", "Ta", "Ta", "Ta", "Ta", "Na", "Na", "Na", "Na", "Na", "Na", "Na", "Na", "Na", "Na", "Na", "O", "O", "O", "O", "O", "O", "O", "O", "O", "O", "O", "O", "O", "O", "O", "O", "O", "O", "O", "O", "O", "O", "O", "O", "O", "O", "O", "O", "O", "O", "O", "O", "O", "O", "O", "O", "O", "O", "O", "Zr", "Zr", "Zr", "Zr", "Zr", "Zr", "Zr", "Zr", "Zr", "Zr", "Zr", "Zr", "Zr", "Sr", "Sr", "Sr", "Sr", "Sr", "Sr", "Sr", "Sr", "Sr", "Sr", "Sr", "Sr", "Sr"], "cell": [[5.643, 0.0, 0.0], [0.0, 5.643, 0.0], [0.0, -0.044008, 48.7484]], "positions": [[1.220745, 1.422969, 48.385739], [1.411101, 1.410439, 7.46953], [1.329448, 1.503851, 15.175843], [4.232601, 1.411061, 7.986124], [4.131088, 1.323196, 15.694469], [1.558349, 4.327288, 48.39469], [1.410399, 4.231939, 7.46953], [1.491088, 4.327206, 15.228673], [4.231899, 4.232561, 7.986124], [4.331201, 4.148089, 15.72181], [0.340091, -0.039039, 1.903878], [0.375909, 0.000317, 9.659784], [0.352499, 0.137058, 17.380584], [2.452338, 2.716881, 1.977854], [2.445591, 2.821817, 9.659784], [2.475916, 2.833077, 17.383455], [1.497097, 1.312324, 4.127266], [1.411101, 1.410439, 11.850038], [1.314028, 1.529523, 19.617894], [4.348878, 1.513718, 3.619098], [4.232601, 1.411061, 11.333443], [4.100245, 1.279001, 19.169875], [1.32634, 4.150005, 4.104595], [1.410399, 4.231939, 11.850038], [1.558631, 4.384485, 19.476321], [4.133919, 4.335122, 3.599967], [4.231899, 4.232561, 11.333443], [4.351993, 4.126479, 19.025142], [5.27054, -0.016235, 5.790963], [5.267091, -0.000317, 13.523698], [3.19337, 2.80502, 5.800492], [3.197409, 2.821183, 13.523698], [3.137742, 2.910972, 21.244188], [0.016497, -0.0382, -0.040589], [0.0, 0.0, 7.727827], [-0.012025, -0.109708, 15.459851], [2.8215, 2.8215, 7.727827], [2.799551, 2.703257, 15.450661], [0.014192, 0.130643, 3.865144], [0.0, 0.0, 11.591741], [-0.087305, -0.044866, 19.310385], [2.822448, 2.956339, 3.856734], [2.8215, 2.8215, 11.591741], [2.733813, 2.815559, 19.346432], [2.821366, 0.18712, 2.025109], [2.860302, 0.000919, 9.659784], [2.793843, -0.162005, 17.345781], [5.675328, 2.982814, 2.023064], [5.604198, 2.822419, 9.659784], [5.566918, 2.64485, 17.358457], [2.802732, 0.076707, 5.82752], [2.782698, -0.000919, 13.523698], [0.023588, 2.889308, 5.821446], [0.038802, 2.820581, 13.523698], [-0.078682, 2.896605, 21.400233], [1.09849, 1.727619, 23.096824], [1.044748, 1.759859, 31.775604], [1.044736, 1.743503, 40.223295], [3.876679, 1.08081, 23.458528], [3.866248, 1.027789, 31.878886], [3.874601, 1.015439, 40.353705], [4.054365, 1.062593, 0.048814], [1.737966, 4.585118, 23.319451], [1.776752, 4.581359, 31.775604], [1.780303, 4.565543, 40.225041], [4.517333, 3.950403, 23.661574], [4.598252, 3.849289, 31.878886], [4.59487, 3.837839, 40.355878], [4.535786, 3.958842, 0.056802], [0.180571, 0.1329, 25.481454], [0.083104, -0.020311, 33.942389], [0.139708, -0.056802, 42.411304], [2.617508, 2.718598, 25.481346], [2.738396, 2.801189, 33.942389], [2.691023, 2.759632, 42.403551], [1.785752, 1.025265, 27.738209], [1.776752, 1.021019, 36.109175], [1.752715, 1.019887, 44.641877], [4.589659, 1.757159, 27.555263], [4.598252, 1.753088, 36.005893], [4.60794, 1.72529, 44.402838], [1.049665, 3.860372, 27.644831], [1.044748, 3.842519, 36.109175], [1.074452, 3.841896, 44.633474], [3.898381, 4.555998, 27.451169], [3.866248, 4.574588, 36.005893], [3.868888, 4.55296, 44.399228], [5.386326, -0.154265, 21.240462], [5.524674, -0.038197, 29.71009], [5.559896, -0.027082, 38.172678], [5.416541, -0.10355, 46.658559], [2.92033, 2.855317, 29.710272], [2.904604, 2.794418, 38.172678], [3.067072, 2.738963, 46.611871], [-0.019606, 0.017548, 23.38696], [0.0, -0.016926, 31.827245], [0.005063, -0.032228, 40.290517], [2.811917, 2.83891, 23.386542], [2.8215, 2.804574, 31.827245], [2.820741, 2.789056, 40.290508], [2.837968, 2.792626, -0.036954], [0.012064, -0.004522, 27.594603], [0.0, -0.023696, 36.057534], [-0.00787, -0.049406, 44.522142], [2.813765, 2.799792, 27.59482], [2.8215, 2.797804, 36.057534], [2.840931, 2.773627, 44.521308], [2.803022, -0.003996, 25.46808], [2.802171, -0.020311, 33.942389], [2.792031, -0.023943, 42.402618], [0.020134, 2.796904, 25.500778], [0.019329, 2.801189, 33.942389], [0.036833, 2.795738, 42.403111], [2.757741, 0.090676, 21.358674], [2.86382, -0.041097, 29.717694], [2.840829, -0.027082, 38.172678], [2.838479, -0.050706, 46.635925], [5.625357, 2.809726, 29.709796], [5.623671, 2.794418, 38.172678], [5.644115, 2.772694, 46.637392]]}}, "run_times": ["r²SCAN relaxation of a strained layer in the DFT code, 4 runs (20 atoms): 23 to 57 s each on 16 vCPUs (AMD EPYC, Intel Xeon).", "r²SCAN bands and permittivity of a strained layer in the DFT code, 2 runs (20 atoms): 69 to 112 s each on 16 vCPUs (Intel Xeon).", "r²SCAN, HSE06, dielectric-dependent hybrid and spin–orbit levels of a strained layer in the DFT code, 2 runs (20 atoms): 118 s each on 16 vCPUs (AMD EPYC, Intel Xeon).", "r²SCAN relaxation of the superlattice (120 atoms): 866 s on 16 vCPUs (Intel Xeon)."]}